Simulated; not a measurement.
{"film": "amorphous In–Ga oxide (In:Ga = 1:5)", "defect": "one added H", "method": "Plane-wave PAW DFT in VASP 6.6.1, with the potentials In_d, Ga_d_GW, Zn, O and H, at 450 eV, in a periodic amorphous cell of about 72 metal atoms, made self-consistent at the one k-point (¼, ¼, ¼). Each run begins with a rough one in PBEsol, which in a charged cell gives a BRMIX warning, as it starts from neutral atoms. Every run is a single point at a structure that r²SCAN relaxed in our DFT code, in a cell that a learned potential had quenched. A defect's structure is a minimum from a search about one site. It needn't be the lowest there, nor its charge the stable one. The cell has one defect for about 100 O, and a uniform background cancels any charge. Its O are matched to the perfect film's by the least movement, which also names any vacant site, and a distance from the defect is from the nearest of that site and its H. r²SCAN and LAK are meta-GGAs, and HSE06 is a screened hybrid. A shift is a core electron's binding energy, as XPS sees it, less its element's mean in the perfect cell. An initial-state shift has no hole, and is that of the depth of r²SCAN's 1s level, for the metals too. A shift with the hole comes from the cost in total energy of taking an electron from one atom's O 1s, In 3d, Ga 2p or Zn 2p shell and out of the cell, while the valence electrons relax, without spin, and the atoms and the other core electrons are held. That cost less the 1s level's depth is set against its mean over eight O, or two atoms of that metal, drawn at random from the perfect cell, and the difference is added to the initial-state shift. A defect's cell is aligned with the perfect one on the levels of the half of the atoms that lie furthest from the defect. The atoms described are any hydroxyl's O, the nearest metal to any H on metal and, where electrons are trapped, the nearby metal or pair of metals whose spheres gain most s electrons in r²SCAN. Beside an H, those must also match the metals that hold the electrons in our DFT code. If that leaves no O or no metal, the most changed one is added, which is that within 4 Å whose 1s level the defect moves most, up or down. In, Ga and Zn count as bonded to O within 2.65, 2.35 and 2.5 Å, and to H within 2.45, 2.2 and 2.25, and H to O within 1.3.", "film's_making": "The film is modelled by 8 cubic, periodic and stoichiometric cells of 180 atoms, with no surface and no hydrogen of their own. A learned potential cooled each from a melt, at 10 K/ps from 1,900 to 700 K, at no pressure. r²SCAN relaxed the cells to zero pressure, though a cube keeps a shear stress of about 1 GPa, and aged them: it put a vacancy (neutral, and +2) or a proton at each O, or a hydride beside each metal atom, relaxed, undid that and relaxed again, and kept any form that was over 0.04 eV lower with no O–O or metal–metal bond. A wider search can still find lower ones. A sputtered or ALD film isn't made so, and its structure may differ.", "known_errors": "An initial-state shift can have the wrong sign beside a defect: in our first 450 or so defects, r²SCAN's hole added 0.4 to 1.0 eV at a hydroxyl, and took 0.3 to 1.0 eV from a metal with trapped electrons, 0.2 ± 0.1 from a hydride's metal and 0.1 ± 0.2 from an O beside a vacancy. Beside a charged defect that was alone, with no free carriers, the shifts would be roughly 0.2 eV higher for each positive charge and lower for each negative one, which can be 100% of them, and that isn't added. The few drawn atoms leave the zero of the shifts with a hole unsure by about 0.04 eV, or 8% of a shift of 0.5 eV. In five defects' cells, a cutoff of 600 eV or four k-points moved r²SCAN's shifts by at most 0.01 eV, or 2% of their mean size. Between gases, such shifts were within about 5% of those of PySCF with all electrons, though each metal had only two or three gases. No larger cell was tried, and no second code has repeated a film.", "lab_check": "Against hydroxyls' measured O 1s shifts in eight crystalline hydroxides and oxyhydroxides, r²SCAN's were 14% (0.16 eV) off on average, mostly too small, which passes our bar of 25%. LAK's and HSE06's were 12% off. In amorphous InGaZnO₄, ZnGa₂O₄ and ZnAl₂O₄, seven separations of O 1s from a metal's line, less the same in that metal's own oxide, were 92% (0.23 eV) off in r²SCAN, which misses that bar, though the sources themselves scatter by 0.1 to 0.3 eV. The shifts of metal–metal bonds in GaSe and InSe had the right sign and were 33% too small, but are too few for a test. No shift at a vacancy or a hydride was checked.", "series": "XPS shifts: added H atoms in amorphous In–Ga oxide (In:Ga = 1:5)", "cell": {"name": "cell 4, site 73", "atoms_with_no_defect": "In12 Ga60 O108", "side_Å": 13.06, "film's_density_g/cm³": 5.5}, "charge": "+1", "hydrogen_is": "a hydroxyl", "atoms_within_4_Å_of_the_defect_or_described_below,_by_their_numbers_in_this_cell,_xyz_in_Å": "H 180: 0.00 0.00 0.00; O 149: 0.46 -0.13 0.87; O 118: -0.16 0.29 -1.53; Ga 69: 0.98 1.83 -1.23; Ga 63: 0.92 -1.16 -2.07; Ga 17: 2.11 -1.16 0.89; O 73: 0.89 2.52 0.49; In 2: -0.72 -1.43 2.27; Ga 61: 0.58 1.70 2.17; O 123: 2.05 -1.95 -0.82; Ga 51: -1.79 0.67 -2.51; O 74: -1.69 -2.60 0.69; O 177: -0.67 0.63 3.07; O 80: 2.55 0.99 -1.70; O 169: -0.39 -2.49 -2.16; O 111: 1.37 -2.11 2.23; O 114: -2.04 2.39 -1.96; O 98: 2.06 0.94 2.98; Ga 26: -1.12 -3.51 -0.76; O 144: 3.67 -0.22 0.81; O 130: -3.76 0.92 -0.39; O 147: 0.56 2.99 -2.55", "atoms": [{"line": "O 1s of atom 149", "is": "a hydroxyl's O", "neighbours_(and_how_many_O_each_metal_has)": "Ga at 1.95 Å (4 O), Ga at 2.24 Å (5 O), In at 2.24 Å (6 O); H at 0.995 Å", "from_the_defect_Å": 0.99, "in_the_perfect_film": "Ga at 1.85 Å (4 O), Ga at 1.99 Å (5 O), In at 2.25 Å (6 O)", "moved_from_there_Å": 0.19, "initial-state_shift_in_r²SCAN_eV": 0.87, "of_which_the_change_from_the_perfect_film_eV": 1.53, "shift_with_the_hole_eV": {"r²SCAN": 1.3, "LAK": 1.4, "HSE06": 1.31}}, {"line": "Ga 2p of atom 17", "is": "the most changed metal within 4 Å", "neighbours": "O at 1.81, 1.82, 1.89 and 1.95 Å; nearest metal In at 3.16 Å", "from_the_defect_Å": 2.56, "in_the_perfect_film": "O at 1.83, 1.84, 1.85 and 1.91 Å; nearest metal In at 3.05 Å", "moved_from_there_Å": 0.12, "initial-state_shift_in_r²SCAN_eV": 0.36, "of_which_the_change_from_the_perfect_film_eV": 0.59, "shift_with_the_hole_eV": {"r²SCAN": 0.37, "LAK": 0.39, "HSE06": 0.39}}], "other_atoms_within_4_Å": {"columns": "the atom (and its neighbours), its distance from the defect in Å, its initial-state shift in r²SCAN, and the change in that from the perfect film, in eV", "rows": ["O 118 (Ga3) 1.57 0.91 0.63", "Ga 69 (4 O) 2.42 0.33 0.31", "Ga 63 (4 O) 2.55 0.45 0.27", "O 73 (Ga3) 2.72 0.85 0.39", "In 2 (6 O) 2.77 -0.03 0.17", "Ga 61 (5 O) 2.81 0.33 0.52", "O 123 (Ga3) 2.95 0.76 0.20", "Ga 51 (4 O) 3.15 -0.17 0.10", "O 74 (InGa2) 3.17 0.19 0.06", "O 177 (InGa2) 3.20 0.21 0.26", "O 80 (InGa2) 3.22 0.20 0.17", "O 169 (Ga3) 3.32 0.98 0.12", "O 111 (InGa2) 3.37 -0.17 0.29", "O 114 (InGa2) 3.71 -0.23 0.14", "O 98 (InGa2) 3.74 0.14 0.19", "Ga 26 (4 O) 3.76 0.25 0.07", "O 144 (In2Ga) 3.76 0.17 0.17", "O 130 (Ga2) 3.89 -0.92 0.10", "O 147 (InGa2) 3.97 -0.37 0.25"]}, "initial-state_shifts_in_r²SCAN_of_the_cell's_107_O_other_than_a_hydroxyl's": {"mean_change_from_the_perfect_film_of_the_13_within_4_Å_eV": 0.23, "greatest_eV": {"here": 0.99, "at_the_same_sites_in_the_perfect_film": 1.01}, "number_over_+0.8_eV": {"here": 6, "at_the_same_sites_in_the_perfect_film": 3}}, "rough_addition_to_the_shifts_beside_the_defect_if_it_were_alone,_with_no_background_or_free_carriers,_as_a_point_charge_in_the_film's_calculated_static_permittivity_eV": 0.22, "mean_seconds_for_one_hole_on_16_vCPUs,_with_the_last_two_starting_from_r²SCAN's_orbitals": {"the start in PBEsol": 255, "r²SCAN": 349, "LAK": 401, "HSE06": 2750}, "run_times": ["r²SCAN ground state, with core levels and field gradients, in VASP, 2 runs (180 to 181 atoms): 505 to 686 s each on 16 vCPUs (AMD EPYC, Intel Xeon).", "single points with a core hole in r²SCAN, then LAK, then HSE06, in VASP, 2 runs (181 atoms): 3,720 to 3,792 s each on 16 vCPUs (AMD EPYC, Intel Xeon).", "LAK ground state, with core levels and field gradients, in VASP (181 atoms): 1,005 s on 16 vCPUs (AMD EPYC).", "HSE06 ground state, with core levels and field gradients, in VASP (181 atoms): 3,797 s on 16 vCPUs (Intel Xeon)."]}